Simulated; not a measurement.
{"series": "Ions by the loss of X from Zr(NMe2)2X, in the gas", "what_changes": "the ligand X", "about": "These values are gathered from the members' own records, and the series may have further members that aren't given here. A pair of members is compared in the methods that have both. The methods disagree on it if two put it in opposite orders, each by more than any stated margin, and it's otherwise too close to tell if one is within that margin. Signs are counted likewise. A percentage is null where the mean size is within the margin. Agreement between methods doesn't show that they're right.", "quantities": [{"quantity": "the threshold at 0 K of dissociative attachment, with the electron on what is lost, in eV", "methods_and_checks": ["A threshold is the least energy that an electron has to bring for the parts at rest, with no barrier or resonance calculated, and a negative one means that the step gives out energy. Single points in PySCF, in a triple-zeta basis with diffuse functions (quadruple zeta for CCSD(T)), on ωB97X-D3(BJ) structures, with a shared spin–orbit shift and, unless the value is vertical, zero-point energy. A member may never have been made. Each ion has the lowest form that any start reached. Other isomers weren't searched for, and may lie lower. Thresholds of attachment aren't checked against measurements."], "members": [{"member": "e⁻ + ZrCp(NMe2)2 → Zr(NMe2)2 + Cp⁻ (X = Cp)", "note": "The methods disagree on the spin of Zr(NMe2)2: the triplet is lower in r²SCAN-D4, by up to 0.03 eV. The relaxed Zr(NMe2)2 is taken as the singlet in every method. In ωB97M-V, Zr(NMe2)2 is a mixture of spins (⟨S²⟩ is 0.52, against 0.00 for a pure singlet), and no energy is corrected for that.", "ωB97M-V": 2.72, "PBE0-D3(BJ)": 2.66, "r²SCAN-D4": 2.57, "B2GP-PLYP-D3(BJ)": 2.81}, {"member": "e⁻ + ZrF(NMe2)2 → Zr(NMe2)2 + F⁻ (X = F)", "note": "The methods disagree on the spin of Zr(NMe2)2: the triplet is lower in r²SCAN-D4, by up to 0.03 eV. The relaxed Zr(NMe2)2 is taken as the singlet in every method. In ωB97M-V, Zr(NMe2)2 is a mixture of spins (⟨S²⟩ is 0.52, against 0.00 for a pure singlet), and no energy is corrected for that.", "ωB97M-V": 3.58, "PBE0-D3(BJ)": 3.61, "r²SCAN-D4": 3.66, "B2GP-PLYP-D3(BJ)": 3.63}, {"member": "e⁻ + ZrCl(NMe2)2 → Zr(NMe2)2 + Cl⁻ (X = Cl)", "note": "The methods disagree on the spin of Zr(NMe2)2: the triplet is lower in r²SCAN-D4, by up to 0.03 eV. The relaxed Zr(NMe2)2 is taken as the singlet in every method. In ωB97M-V, Zr(NMe2)2 is a mixture of spins (⟨S²⟩ is 0.52, against 0.00 for a pure singlet), and no energy is corrected for that.", "ωB97M-V": 1.87, "PBE0-D3(BJ)": 1.93, "r²SCAN-D4": 1.92, "B2GP-PLYP-D3(BJ)": 2.04}, {"member": "e⁻ + Zr(NH2)(NMe2)2 → Zr(NMe2)2 + NH2⁻ (X = NH2, amido)", "note": "The methods disagree on the spin of Zr(NMe2)2: the triplet is lower in r²SCAN-D4, by up to 0.03 eV. The relaxed Zr(NMe2)2 is taken as the singlet in every method. In ωB97M-V, Zr(NMe2)2 is a mixture of spins (⟨S²⟩ is 0.52, against 0.00 for a pure singlet), and no energy is corrected for that.", "ωB97M-V": 3.76, "PBE0-D3(BJ)": 3.84, "r²SCAN-D4": 3.78, "B2GP-PLYP-D3(BJ)": 3.86}, {"member": "e⁻ + Zr(NMe2)3 → Zr(NMe2)2 + NMe2⁻ (X = NMe2, dimethylamido)", "note": "The methods disagree on the spin of Zr(NMe2)2: the triplet is lower in r²SCAN-D4, by up to 0.03 eV. The relaxed Zr(NMe2)2 is taken as the singlet in every method. In ωB97M-V, Zr(NMe2)2 is a mixture of spins (⟨S²⟩ is 0.52, against 0.00 for a pure singlet), and no energy is corrected for that.", "ωB97M-V": 3.38, "PBE0-D3(BJ)": 3.4, "r²SCAN-D4": 3.31, "B2GP-PLYP-D3(BJ)": 3.55}, {"member": "e⁻ + Zr(NMe2)2(OH) → Zr(NMe2)2 + OH⁻ (X = OH, hydroxo)", "note": "The methods disagree on the spin of Zr(NMe2)2: the triplet is lower in r²SCAN-D4, by up to 0.03 eV. The relaxed Zr(NMe2)2 is taken as the singlet in every method. In ωB97M-V, Zr(NMe2)2 is a mixture of spins (⟨S²⟩ is 0.52, against 0.00 for a pure singlet), and no energy is corrected for that.", "ωB97M-V": 3.89, "PBE0-D3(BJ)": 3.92, "r²SCAN-D4": 3.9, "B2GP-PLYP-D3(BJ)": 3.94}], "agreement": {"margin": 0.05, "all methods": {"on_each_member's_sign": {"agree": 6, "disagree": 0}, "on_each_pair's_order": {"agree": 15, "disagree": 0}}, "PBE0-D3(BJ) against ωB97M-V": {"on_each_member's_sign": {"agree": 6, "disagree": 0}, "on_each_pair's_order": {"agree": 15, "disagree": 0}, "mean_difference": 0.0267, "mean_absolute_difference_as_percent_of_the_mean_size": 1.5, "mean_absolute_difference_in_changes_between_members_as_percent_of_their_mean_size": 6.1}, "r²SCAN-D4 against ωB97M-V": {"on_each_member's_sign": {"agree": 6, "disagree": 0}, "on_each_pair's_order": {"agree": 15, "disagree": 0}, "mean_difference": -0.01, "mean_absolute_difference_as_percent_of_the_mean_size": 2.0, "mean_absolute_difference_in_changes_between_members_as_percent_of_their_mean_size": 11.3}, "B2GP-PLYP-D3(BJ) against ωB97M-V": {"on_each_member's_sign": {"agree": 6, "disagree": 0}, "on_each_pair's_order": {"agree": 15, "disagree": 0}, "mean_difference": 0.105, "mean_absolute_difference_as_percent_of_the_mean_size": 3.3, "mean_absolute_difference_in_changes_between_members_as_percent_of_their_mean_size": 7.2}}}, {"quantity": "the threshold at 0 K of dissociative ionisation, in eV", "methods_and_checks": ["A threshold is the least energy that an electron has to bring for the parts at rest, with no barrier or resonance calculated, and a negative one means that the step gives out energy. Single points in PySCF, in a triple-zeta basis with diffuse functions (quadruple zeta for CCSD(T)), on ωB97X-D3(BJ) structures, with a shared spin–orbit shift and, unless the value is vertical, zero-point energy. A member may never have been made. Each ion has the lowest form that any start reached. Other isomers weren't searched for, and may lie lower. The check that follows covers only the members that are marked as within it. On 16 measured thresholds of dissociative ionisation (of halomethanes, three hydrides and three carbonyls), ωB97M-V is off by a mean of 0.25 eV (2.1%), which passes the limit of 3% that was set beforehand, as do its trends."], "members": [{"member": "e⁻ + ZrCp(NMe2)2 → Zr(NMe2)2⁺ + Cp + 2 e⁻ (X = Cp)", "ωB97M-V": 9.98, "PBE0-D3(BJ)": 9.8, "r²SCAN-D4": 9.68, "B2GP-PLYP-D3(BJ)": 9.98}, {"member": "e⁻ + ZrF(NMe2)2 → Zr(NMe2)2⁺ + F + 2 e⁻ (X = F)", "ωB97M-V": 12.4, "PBE0-D3(BJ)": 12.24, "r²SCAN-D4": 12.38, "B2GP-PLYP-D3(BJ)": 12.31}, {"member": "e⁻ + ZrCl(NMe2)2 → Zr(NMe2)2⁺ + Cl + 2 e⁻ (X = Cl)", "ωB97M-V": 10.94, "PBE0-D3(BJ)": 10.86, "r²SCAN-D4": 10.91, "B2GP-PLYP-D3(BJ)": 10.87}, {"member": "e⁻ + Zr(NH2)(NMe2)2 → Zr(NMe2)2⁺ + NH2 + 2 e⁻ (X = NH2, amido)", "ωB97M-V": 9.92, "PBE0-D3(BJ)": 9.79, "r²SCAN-D4": 9.74, "B2GP-PLYP-D3(BJ)": 9.83}, {"member": "e⁻ + Zr(NMe2)3 → Zr(NMe2)2⁺ + NMe2 + 2 e⁻ (X = NMe2, dimethylamido)", "ωB97M-V": 9.33, "PBE0-D3(BJ)": 9.2, "r²SCAN-D4": 9.14, "B2GP-PLYP-D3(BJ)": 9.34}, {"member": "e⁻ + Zr(NMe2)2(OH) → Zr(NMe2)2⁺ + OH + 2 e⁻ (X = OH, hydroxo)", "ωB97M-V": 11.08, "PBE0-D3(BJ)": 10.9, "r²SCAN-D4": 10.94, "B2GP-PLYP-D3(BJ)": 11.01}], "agreement": {"margin": 0.05, "all methods": {"on_each_member's_sign": {"agree": 6, "disagree": 0}, "on_each_pair's_order": {"agree": 13, "disagree": 1, "too_close_to_tell": 1}}, "PBE0-D3(BJ) against ωB97M-V": {"on_each_member's_sign": {"agree": 6, "disagree": 0}, "on_each_pair's_order": {"agree": 13, "disagree": 0, "too_close_to_tell": 2}, "mean_difference": -0.143, "mean_absolute_difference_as_percent_of_the_mean_size": 1.4, "mean_absolute_difference_in_changes_between_members_as_percent_of_their_mean_size": 3.4}, "r²SCAN-D4 against ωB97M-V": {"on_each_member's_sign": {"agree": 6, "disagree": 0}, "on_each_pair's_order": {"agree": 13, "disagree": 1, "too_close_to_tell": 1}, "mean_difference": -0.143, "mean_absolute_difference_as_percent_of_the_mean_size": 1.4, "mean_absolute_difference_in_changes_between_members_as_percent_of_their_mean_size": 9.7}, "B2GP-PLYP-D3(BJ) against ωB97M-V": {"on_each_member's_sign": {"agree": 6, "disagree": 0}, "on_each_pair's_order": {"agree": 15, "disagree": 0}, "mean_difference": -0.0517, "mean_absolute_difference_as_percent_of_the_mean_size": 0.5, "mean_absolute_difference_in_changes_between_members_as_percent_of_their_mean_size": 3.9}}}, {"quantity": "the threshold at 0 K of dissociative attachment, with the electron on what remains, in eV", "methods_and_checks": ["A threshold is the least energy that an electron has to bring for the parts at rest, with no barrier or resonance calculated, and a negative one means that the step gives out energy. Single points in PySCF, in a triple-zeta basis with diffuse functions (quadruple zeta for CCSD(T)), on ωB97X-D3(BJ) structures, with a shared spin–orbit shift and, unless the value is vertical, zero-point energy. A member may never have been made. Each ion has the lowest form that any start reached. Other isomers weren't searched for, and may lie lower. Thresholds of attachment aren't checked against measurements."], "members": [{"member": "e⁻ + ZrCp(NMe2)2 → Zr(NMe2)2⁻ + Cp (X = Cp)", "note": "In the reference determinant of B2GP-PLYP-D3(BJ), Zr(NMe2)2⁻ is a mixture of spins (⟨S²⟩ is 0.98, against 0.75 for a pure doublet), which makes B2GP-PLYP-D3(BJ) less sure.", "ωB97M-V": 4.14, "PBE0-D3(BJ)": 4.08, "r²SCAN-D4": 3.95, "B2GP-PLYP-D3(BJ)": 4.33}, {"member": "e⁻ + ZrF(NMe2)2 → Zr(NMe2)2⁻ + F (X = F)", "note": "In the reference determinant of B2GP-PLYP-D3(BJ), Zr(NMe2)2⁻ is a mixture of spins (⟨S²⟩ is 0.98, against 0.75 for a pure doublet), which makes B2GP-PLYP-D3(BJ) less sure.", "ωB97M-V": 6.56, "PBE0-D3(BJ)": 6.51, "r²SCAN-D4": 6.64, "B2GP-PLYP-D3(BJ)": 6.66}, {"member": "e⁻ + ZrCl(NMe2)2 → Zr(NMe2)2⁻ + Cl (X = Cl)", "note": "In the reference determinant of B2GP-PLYP-D3(BJ), Zr(NMe2)2⁻ is a mixture of spins (⟨S²⟩ is 0.98, against 0.75 for a pure doublet), which makes B2GP-PLYP-D3(BJ) less sure.", "ωB97M-V": 5.1, "PBE0-D3(BJ)": 5.14, "r²SCAN-D4": 5.18, "B2GP-PLYP-D3(BJ)": 5.22}, {"member": "e⁻ + Zr(NH2)(NMe2)2 → Zr(NMe2)2⁻ + NH2 (X = NH2, amido)", "note": "In the reference determinant of B2GP-PLYP-D3(BJ), Zr(NMe2)2⁻ is a mixture of spins (⟨S²⟩ is 0.98, against 0.75 for a pure doublet), which makes B2GP-PLYP-D3(BJ) less sure.", "ωB97M-V": 4.08, "PBE0-D3(BJ)": 4.06, "r²SCAN-D4": 4.0, "B2GP-PLYP-D3(BJ)": 4.18}, {"member": "e⁻ + Zr(NMe2)3 → Zr(NMe2)2⁻ + NMe2 (X = NMe2, dimethylamido)", "note": "In the reference determinant of B2GP-PLYP-D3(BJ), Zr(NMe2)2⁻ is a mixture of spins (⟨S²⟩ is 0.98, against 0.75 for a pure doublet), which makes B2GP-PLYP-D3(BJ) less sure.", "ωB97M-V": 3.49, "PBE0-D3(BJ)": 3.48, "r²SCAN-D4": 3.4, "B2GP-PLYP-D3(BJ)": 3.69}, {"member": "e⁻ + Zr(NMe2)2(OH) → Zr(NMe2)2⁻ + OH (X = OH, hydroxo)", "note": "In the reference determinant of B2GP-PLYP-D3(BJ), Zr(NMe2)2⁻ is a mixture of spins (⟨S²⟩ is 0.98, against 0.75 for a pure doublet), which makes B2GP-PLYP-D3(BJ) less sure.", "ωB97M-V": 5.24, "PBE0-D3(BJ)": 5.18, "r²SCAN-D4": 5.2, "B2GP-PLYP-D3(BJ)": 5.35}], "agreement": {"margin": 0.05, "all methods": {"on_each_member's_sign": {"agree": 6, "disagree": 0}, "on_each_pair's_order": {"agree": 13, "disagree": 0, "too_close_to_tell": 2}}, "PBE0-D3(BJ) against ωB97M-V": {"on_each_member's_sign": {"agree": 6, "disagree": 0}, "on_each_pair's_order": {"agree": 13, "disagree": 0, "too_close_to_tell": 2}, "mean_difference": -0.0267, "mean_absolute_difference_as_percent_of_the_mean_size": 0.8, "mean_absolute_difference_in_changes_between_members_as_percent_of_their_mean_size": 3.4}, "r²SCAN-D4 against ωB97M-V": {"on_each_member's_sign": {"agree": 6, "disagree": 0}, "on_each_pair's_order": {"agree": 13, "disagree": 0, "too_close_to_tell": 2}, "mean_difference": -0.04, "mean_absolute_difference_as_percent_of_the_mean_size": 2.0, "mean_absolute_difference_in_changes_between_members_as_percent_of_their_mean_size": 9.6}, "B2GP-PLYP-D3(BJ) against ωB97M-V": {"on_each_member's_sign": {"agree": 6, "disagree": 0}, "on_each_pair's_order": {"agree": 15, "disagree": 0}, "mean_difference": 0.137, "mean_absolute_difference_as_percent_of_the_mean_size": 2.9, "mean_absolute_difference_in_changes_between_members_as_percent_of_their_mean_size": 3.9}}}]}